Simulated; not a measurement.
{"formula": "BaFe2AsN2", "space_group": "P2_1/m", "property": "relaxed structure and formation energy", "method": {"name": "r²SCAN", "program": "dft", "known_error": "On magnetic metals in our tests, it missed measured formation enthalpies by 0.08 eV per atom and volumes by 2% on average. Its competing phases and elements may have used any of our builds. Put on one zero, their energies agreed within 0.13 meV per atom in nine of ten, but about one magnetic run in fifty ended in another state."}, "notes": ["A learned potential took the relaxation's first steps, and DFT finished it. No distortion of lower symmetry was looked for, except any that an order of spins or orbitals brings, so the crystal may be unstable against one.", "The hull is built from a list of measured and predicted phases of these elements, in the same method. Most of those were relaxed by a learned potential and then loosely by DFT, which in a few left the potential's cell as it was.", "In our tests the cohesive energies of 22 transition metals missed by 0.4 eV per atom on average, and a compound carries its elements' errors in proportion.", "The states at the Fermi level are averaged over about 0.1 eV.", "A label such as N1 counts that element's sites, in the structure's order.", "Our list of phases has no other structure of this formula, so none was compared.", "r²SCAN can give a metal moments that are too large, or that the real one lacks, and can choose the wrong order."], "caution": "Some of these results are doubtful; see the notes after them.", "structure": {"cell": {"a": 6.422, "b": 4.931, "c": 7.344, "beta": 110.5}, "sites": [["Ba", "2e", 0.1797, 0.25, 0.3493], ["Fe", "4f", 0.3608, 0.5001, 0.8096], ["As", "2e", 0.7016, 0.25, 0.9332], ["N", "2e", 0.1565, 0.25, 0.722], ["N", "2e", 0.6182, 0.25, 0.3533]], "relaxed_in": "r²SCAN", "before_relaxation": {"source": "a calculated one from the Alexandria database", "space_group": "P2_1/m", "cell": {"a": 6.466, "b": 4.85, "c": 7.401, "beta": 111.38}, "sites": [["Ba", "2e", 0.181, 0.25, 0.3494], ["Fe", "4f", 0.3601, 0.5002, 0.8106], ["As", "2e", 0.696, 0.25, 0.936], ["N", "2e", 0.1529, 0.25, 0.7242], ["N", "2e", 0.6202, 0.25, 0.3527]]}}, "values": {"formation_energy_eV_per_atom": -0.49, "energy_above_hull_meV_per_atom": 72, "cohesive_energy_eV_per_atom": 4.46, "band_gap_eV": 0.0, "states_at_fermi_level_per_eV_per_atom": 0.35, "unenhanced_sommerfeld_coefficient_mJ_per_K2_per_mol_of_atoms": 0.83, "density_g_per_cm3": 5.37, "volume_Å3_per_atom": 18.15, "magnetic_order": "antiferromagnetic", "kind_of_order_is_decided_in_this_method": true, "net_moment_μB_per_formula_unit": 0.0, "dimensions_of_bonding": 3, "is_polar": false, "nearest_neighbours_Å": {"Fe–N": 1.75, "Fe–As": 2.4, "Ba–N": 2.79}, "neighbours": {"Ba": "6 N (2 at 2.79 to 2.81 and 4 at 3.20 to 3.25 Å, the nearest two 113° apart), 4 Fe (2 at 3.40 and 2 at 3.48 Å) and 3 As (2 at 3.47 and 1 at 3.49 Å) [1 more N at 3.62 Å]", "Fe": "2 N at 1.75 and 1.76 Å (118° apart), 2 As at 2.40 Å and 3 Fe (1 at 2.46, 1 at 2.47 and 1 at 2.74 Å) [FeN₂As₂ tetrahedron, angles 104 to 118°]", "As": "4 Fe at 2.40 Å and 3 Ba (2 at 3.47 and 1 at 3.49 Å)", "N1": "2 Fe at 1.75 Å (90° apart) and 3 Ba (1 at 2.79 and 2 at 3.20 Å)", "N2": "2 Fe at 1.76 Å (89° apart) and 3 Ba (1 at 2.81 and 2 at 3.25 Å)"}, "lowest_mixture_of_other_formulas": [{"formula": "Ba2Fe2As2N", "space_group": "C2/m", "share_of_atoms": 0.583, "formation_energy_eV_per_atom": -0.874, "structure_is_from": "Alexandria"}, {"formula": "FeN", "space_group": "F-43m", "share_of_atoms": 0.333, "formation_energy_eV_per_atom": -0.15, "structure_is_from": "the Materials Project"}, {"formula": "N2", "space_group": "Pa-3", "share_of_atoms": 0.083, "formation_energy_eV_per_atom": -0.016, "structure_is_from": "the Materials Project"}], "energy_above_that_mixture_meV_per_atom": 72}, "notes_on_the_results": {"notes": ["In a separate calculation of its elastic constants at 0 K, a strain lowered the structure's energy, so it came out mechanically unstable. These values are for it undistorted.", "Through its 3 As and 6 N, Ba shares faces with 2 Ba, edges with 6 Ba and 6 Fe, and corners with 12 Fe. Through its 2 As and 2 N, Fe shares edges with 3 Ba and 3 Fe, and corners with 6 Ba and 2 Fe (Fe–As–Fe 100°).", "The formation energy is relative to bcc Ba, ferromagnetic bcc Fe, black As (not its usual form) and N₂ molecules.", "Without a U, r²SCAN may turn an insulating nitride with moments into a metal: in our tests HSE06 opened a gap of over 0.3 eV in 12 of 40 such metals."]}, "run_times": {"relaxation_and_ground_state": ["The learned potential PET-OMat, first guess at the structure, which DFT may not use (12 atoms): 10 s on 4 vCPUs (AMD EPYC).", "r²SCAN single point, 6 runs (12 atoms): from 14 s (160 k-points, light settings) to 21 s (48 k-points, spin-polarised) on 4 vCPUs (AMD EPYC), summing to 1.7 min.", "r²SCAN single point, 41 runs: from 12 s (12 atoms, 150 k-points, spin-polarised, light settings) to 54 s (12 atoms, 480 k-points, spin-polarised) on 16 vCPUs, summing to 15 min.", "r²SCAN relaxation, 7 runs: from 14 s (12 atoms, 180 k-points, 5 steps) to 73 s (24 atoms, 90 k-points, spin-polarised, 8 steps) on 16 vCPUs (AMD EPYC), summing to 4.8 min.", "r²SCAN single point with band energies (24 atoms, 240 k-points, bands at 181 k-points, spin-polarised): 2.0 min on 16 vCPUs (AMD EPYC).", "Together these used 5.9 vCPU-hours."]}}